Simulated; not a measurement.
{"formula": "PdAg", "space_group": "P-6m2", "property": "optical response and colour of a metal", "method": {"name": "r²SCAN", "program": "dft", "known_error": "In our tests on 21 metals, its reflectance near 633 nm missed the measured one by 4 percentage points in the median, but by 19 to 28 in copper, TiN and AuAl₂, and in an earlier test by 38 in VN."}, "notes": ["The spectrum is that of independent particles, without local fields or spin–orbit coupling. The free electrons' damping isn't calculated, but taken as 0.1 eV. The transitions between bands are smeared by 0.1 eV, and their lifetimes, which would smooth peaks and dips, are left out.", "A reflectance is a flat surface's at normal incidence, and the colour is that of its mirror reflection in daylight. They and ε are means over polarisations. The film is free-standing and has that mean ε, and the sunlight is AM1.5G. The sphere is far smaller than the wavelength, and a value for a range is a mean over photon energy.", "r²SCAN puts the filled d bands of Ag too high, so any transitions from them begin too low, in a true metal by some tenths of an eV.", "The lowest plasmon is taken as the first energy at which ε₁ rises through zero with an ε₂ under 2, or under 5 if that zero is sharp. The strongest peak of energy loss can lie far higher."], "structure": {"cell": {"a": 2.817, "c": 4.653}, "sites": [["Pd", "1a", 0, 0, 0], ["Ag", "1d", "1/3", "2/3", 0.5]], "relaxed_in": "r²SCAN", "starting_structure": "a calculated one from the Materials Project"}, "values": {"unscreened_plasma_energy_of_free_electrons_eV": 6.41, "least_unscreened_plasma_energy_over_polarisations_eV": 6.02, "polarisation_of_plasmon_and_onset": "none, as they are those of the mean ε", "lowest_plasmon_eV": 6.98, "interband_onset_eV": null, "reflectance_percent": {"450 nm": 54, "550 nm": 52, "633 nm": 58, "650 nm": 58}, "permittivity_at_633_nm": {"ε1": -5.6, "ε2": 15}, "interband_ε2": {"0.5 eV": 20, "0.75 eV": 18, "1 eV": 21, "1.25 eV": 18, "1.5 eV": 17, "2 eV": 14, "3 eV": 11, "5 eV": 4.5}, "plasmonic_quality_−ε1/ε2_at_633_nm": 0.38, "colour_CIELAB": {"L*": 78, "a*": 4, "b*": 0, "C*": 4}, "sunlight_absorbed_by_an_opaque_piece_percent": 36, "daylight_through_a_10_nm_film_percent": 30, "width_of_hyperbolic_range_eV": 0.0, "absorption_of_a_small_sphere_in_water_um2_per_um3": {"400 to 700 nm": 20, "700 to 1350 nm": 6.0}, "mean_interband_ε2_from_800_to_2500_nm": 19}, "ground_state": {"method": "r²SCAN", "program": "dft", "energy_above_hull_meV_per_atom": 12, "magnetic_order": "none"}, "notes_on_the_results": {"notes": ["The free electrons' plasma energy is 6.41 eV (6.6 across c and 6.0 along c). With the transitions between bands, the lowest plasmon lies at 6.98 eV, where the mean ε₁ rises through zero and ε₂, with the free electrons' part, is 2.0. By axis, the lowest plasmons are: none under 8 eV (a zero at 7.02 eV is too damped) across c and 6.88 eV along c.", "Up to 8 eV, the mean ε₂ of the transitions between bands has a local peak of 22 at 1.0 eV. It is already over 1 at 0.3 eV, the lowest energy that is looked at, so no onset is given. A clear window, in which it stays under 1 just above the plasmon, is looked for only where the plasmon lies under 5 eV.", "At 633 nm, depending on the polarisation, it reflects 57% across c and 60% along c, a contrast of 3 points.", "The absorption of a small sphere of it in water has no strong, clear peak between 0.5 and 5 eV, but rises to 106 μm² per μm³ by 5 eV. The sphere's plasmon needs ε₁ near −3.5 and a small ε₂.", "From 6.89 eV to 7.02 eV, ε₁ is negative for one polarisation and positive for another. But to count as hyperbolic it has to be larger in size than ε₂ in both, and no such range is 0.05 eV wide. Within that stretch it comes nearest at 6.96 eV, where ε is −0.09 + 2.0i across c and 0.09 + 1.9i along c.", "The remaining notes are on the crystal's structure and ground state.", "The crystal lies 12 meV per atom above another structure of this formula, one from the Materials Project in space group R-3m."]}, "run_times": {"this_property": ["r²SCAN single point with independent-particle optics (2 atoms, 2,250 k-points, 36 bands, k·p interpolation between the k-points): 42 s on 4 vCPUs (Intel Xeon)."]}}